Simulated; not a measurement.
{"formula": "FeCoIr6", "space_group": "P4/mmm", "property": "orbital make-up of the electronic states", "method": {"name": "r²SCAN, with Löwdin's projections of the states", "program": "our DFT code", "known_error": "In our tests on 61 crystals, our DFT code and VASP agreed within 0.05 eV on a centre and 1 point on a share nine times in ten, but another choice of orbitals often changes a share by 10 to 60% of itself, and typically moves a centre by 0.1 eV, or by 0.3 for an early metal's d and 0.7 for a metal's p."}, "notes": ["Our DFT code projects the states on free atoms' orbitals, made orthogonal by Löwdin's method, and our own script averages over energy, so counts and shares are approximate.", "A shell's centre is the mean energy of the middle 80% of its filled states, over all its element's atoms, and its marks are the means around their 10% and 90% points. Its count includes its share of the bonds, so a formally empty shell has one too.", "Energies are from the Fermi level, and states are counted down to −12 eV. A shell may have gaps between its marks, so its centre is a mean and needn't be a level. Weight in a distant band can pull a mark far out, and the centre too.", "Densities of states are of both spins, and are converged to about 5%, except beside narrow peaks and in dips. Those at the Fermi level are averaged over about 0.1 eV, so beside a steep edge they take in its tail.", "The rest of the states lies in shells that aren't named, such as most elements' outer s, or in no orbital, as between the atoms. Most metals' empty p shells aren't projected on, so their neighbours' counts and shares take in part of that weight.", "These states are calculated without spin–orbit coupling, which would split Ir 5d.", "The remaining notes are on the crystal's structure and ground state.", "r²SCAN puts the magnetic metals Cr, Fe and Co too low in energy beside many of their compounds, so one that has been made can seem unstable, most of all where that element is among its competing phases.", "r²SCAN can give a metal moments that are too large, or that the real one lacks, and can choose the wrong order."], "structure": {"cell": {"a": 3.805, "c": 7.556}, "sites": [["Fe", "1a", 0, 0, 0], ["Co", "1b", 0, 0, 0.5], ["Ir", "1c", 0.5, 0.5, 0], ["Ir", "1d", 0.5, 0.5, 0.5], ["Ir", "4i", 0, 0.5, 0.2512]], "relaxed_in": "r²SCAN", "starting_structure": "a calculated one from the Alexandria database"}, "values": {"filled_shells": {"Fe 3d": {"electrons_per_atom": 6.5, "centre_eV": -3.65, "lower_mark_eV": -6.0, "upper_mark_eV": -1.1}, "Co 3d": {"electrons_per_atom": 7.6, "centre_eV": -2.93, "lower_mark_eV": -5.4, "upper_mark_eV": -0.8}, "Ir 5d": {"electrons_per_atom": 7.9, "centre_eV": -3.58, "lower_mark_eV": -6.4, "upper_mark_eV": -0.7}}, "states_at_the_fermi_level_per_eV_per_atom": 0.78, "mean_states_per_eV_per_atom_in_ranges_from_the_fermi_level": {"−1.5 to 0 eV": 1.14, "−0.3 to 0 eV": 0.96, "0 to 0.3 eV": 0.76, "0 to 1.5 eV": 0.96}, "shares_at_the_fermi_level_percent": {"Ir 5d": 74, "Co 3d": 10, "Fe 3d": 7, "the rest": 9}, "states_at_the_fermi_level_per_eV_per_atom_of_its_element": {"Fe 3d": 0.45, "Co 3d": 0.6, "Ir 5d": 0.77}}, "ground_state": {"method": "r²SCAN", "program": "our DFT code", "energy_above_hull_meV_per_atom": 43, "magnetic_order": "antiferromagnetic"}, "notes_on_the_results": {"notes": ["Within 1.5 eV of the Fermi level the density of states, per eV and atom and averaged over about 0.1 eV, is highest (1.37) at −1.10 eV. Within 1.5 eV of the Fermi level it is lowest (0.75) at +0.10 eV."]}, "run_times": {"this_property": ["Our DFT code, r²SCAN single point with density of states (16 atoms, 245 k-points, 1,296-point k-mesh for the density of states, spin-polarised): 39 s on 16 vCPUs (AMD EPYC)."]}}